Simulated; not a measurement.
{"title": "HF breaking the last Si–Si back bond of (*Si)SiH₂Cl, on Si(111), with one H on each top Si atom", "sort": "cleavage of the last back bond", "process": "chemical etching, by neutral molecules or atoms in a vacuum, with no ions, light or solvent", "equation": "(*Si)SiH₂Cl + HF(g) → *SiH + SiH₂ClF(g)", "notation": "A star marks an atom that is bound to the rest of the solid, a dot a dangling bond, and (g) one molecule or atom in the gas.", "surface": "Si(111), with one H on each top Si atom. In place of one H, a further Si atom with H, H and Cl was bound to the surface.", "molecules": ["HF, hydrogen fluoride"], "series": [{"series": "A molecule breaks one of a surface atom's bonds (the proton's relay: none; the surface: Si(111), with one H on each top Si atom; the site: 1; the bond: to *Si (a back bond); the atom's end groups: H₂Cl; the atom's bonds to the solid: 1; the added atom: Si)", "what_changes": "the etchant", "here": "HF"}, {"series": "A molecule breaks one of a surface atom's bonds (the etchant: HF; the surface: Si(111), with one H on each top Si atom; the site: 1; the bond: to *Si (a back bond); the atom's end groups: H₂Cl; the atom's bonds to the solid: 1; the added atom: Si)", "what_changes": "the proton's relay", "here": "none"}, {"series": "A molecule breaks one of a surface atom's bonds (the etchant: HF; the proton's relay: none; the surface: Si(111), with one H on each top Si atom; the site: 1; the bond: to *Si (a back bond); the atom's bonds to the solid: 1; the added atom: Si)", "what_changes": "the atom's end groups", "here": "H₂Cl"}], "method": {"slab": "The slab was cut from the bulk crystal, with 3 bilayers and an H-capped back. The lowest bilayer and its H are held. For this record DFT relaxed all but the 27 held atoms of the slab's 75 (Si₅₅H₁₉Cl), in a periodic cell of 11.53 by 11.53 Å at 120° (1.15 nm²) that is 27.5 Å high.", "dft": "Plane-wave PAW DFT, with a cutoff of 570 eV (around which the plane waves fade out), a 2×2 mesh of k-points shifted from Γ by 0.5 and 0.5 of a step, Gaussian smearing of 0.01 eV and a dipole correction. Each gas is one molecule in a box, at the same cutoff. Structures were converged on r²SCAN+rVV10's own forces, to 0.03 eV/Å unless a doubt says otherwise, by our optimiser, in which a learned potential only chooses the next point. Each energy is then a single point with a search for lower electronic states, magnetic ones included. The values in HSE06-D3(BJ), rev-vdW-DF2, RPBE and ωB97M-V are such single points on r²SCAN+rVV10's structures, and not those methods' own minima or saddles. RPBE has no dispersion term, so can put a state that dispersion binds, as it does a large adsorbed molecule, far too high.", "search": "Paths were searched with the potential PET-MAD (PET-MAD-S 1.6, learned from r²SCAN without spin), with D3(BJ) added. From 1 choice of reacting atoms it relaxed 112 poses with the bonds half made, tried to climb from 16 of them to saddles, and drove the bonds from 10 other starts, and found 21 paths, repeats included. 4 of the lowest paths were then tried in DFT. The record gives one that runs downhill from the gas if there is one, and otherwise the lowest, preferring those without side reactions. Each saddle has a negative curvature in DFT, and was followed down on both sides. A lower path, or another reaction altogether, may exist. Any barrier between the gas and the path's start wasn't searched for in DFT. Beside those counts, a second search from 40 new starts, with another learned potential, offered DFT two further paths. The lowest product was also sought by a second search, from new starts.", "clusters": "A value “on a cluster” is the slab's in ωB97M-V, plus the named method's less ωB97M-V's on H12ClFSi5, which is cut from each structure around the reacting atoms, with H on its 9 cut bonds. A gas is its own cluster. Those runs are the DFT code's, all-electron and scalar-relativistic, with the functionals in x2c-TZVPPall with added diffuse functions, and with no counterpoise correction. CCSD(T) is on restricted Hartree–Fock orbitals, with a frozen core and frozen natural orbitals, in x2c-TZVPPall, and MP2 adds the step to x2c-QZVPPall with diffuse functions, without extrapolating. Whatever the cluster leaves out, such as most of a molecule's binding by dispersion, stays the hybrid's. As a test of the cut, the change from r²SCAN+rVV10 to ωB97M-V in the barrier differs by 0.00 eV between cluster and slab, or 0% of that value.", "zero_point_terms": "They are harmonic, from the vibrations of 10 atoms at and around the reacting bonds, with all the others held.", "warnings": "The optimiser's points go through the program's interface for dynamics, which can warn of a trajectory's energy whenever the search jumps to an unrelated structure. A real change of electronic state at a given structure shows against its single point, and is then listed as a doubt."}, "known_errors": ["Where 17 saddles from the same search were set against experiments, mostly for small molecules on silicon and metals, r²SCAN+rVV10's energy from the gas was off by 0.38 eV on average (70% of their mean size), and too low in 16. Against seven measured activation energies of eliminations from silanes, halodisilanes and germanes in the gas, r²SCAN+rVV10 with zero-point terms was off by 0.18 eV on average (8%), and missed our mark on the changes between like reactions (0.28 eV off, or about 100% of their mean size). On those molecules ωB97M-V (7%) and CCSD(T) (5%) met our marks. The highest step of one atom's removal didn't predict the measured activation energies of eight whole etches of Si and SiO₂, and missed our mark. Three of those, all by halogens or their atoms, had a stage for which no path to a stable product was found, and the other five were off by 0.8 eV on average (about 80%).", "In a random 44 steps with a whole barrier, a harder search from another seed moved that by a mean 0.04 eV (3%), and lowered no highest saddle by over 0.05 eV, but in two it found only a barrier 0.3 or 0.5 eV (5 or 48%) higher. Of eight with a partial or stray path, it lowered one by 1.05 eV (75% of those barriers' mean). Of 11 with no barrier, it gave a saddle in one. ", "Energies are electronic ones, extrapolated to no smearing, with no zero-point, thermal or entropy terms and no spin–orbit coupling. They hold for this slab and coverage, and the slab's size wasn't varied for this case."], "reacting_bonds": {"mechanism_searched": "The reacting Si atom gains F, and the Si atom from which it parts gains H.", "site_and_mechanism": "directly", "bonds_to_form": ["Si72–F76", "Si46–H77"], "bonds_to_break": ["F76–H77", "Si72–Si46"]}, "outcome": "One saddle was found on the path.", "values": [{"quantity": "barrier", "definition": "The energy of the saddle less that of the path's start.", "eV": {"r²SCAN+rVV10": 1.49, "CCSD(T) on a cluster": 1.84, "HSE06-D3(BJ)": 1.66, "rev-vdW-DF2": 1.48, "RPBE": 1.62, "ωB97M-V": 1.7}, "agreement": "The slab's 4 methods with dispersion span 0.22 eV, or 15% of r²SCAN+rVV10's value.", "zero_point_term_to_add_eV": {"r²SCAN+rVV10": -0.1}}, {"quantity": "saddle's energy from the gas", "definition": "The energy of the saddle less that of the reactants apart. It's negative where the saddle lies below the gas's level.", "eV": {"r²SCAN+rVV10": 1.24, "CCSD(T) on a cluster": 1.63, "HSE06-D3(BJ)": 1.43, "rev-vdW-DF2": 1.25, "RPBE": 1.56, "ωB97M-V": 1.48}, "agreement": "The slab's 4 methods with dispersion agree on the sign, and span 0.24 eV, or 19% of r²SCAN+rVV10's value. RPBE, without dispersion, has the same sign as r²SCAN+rVV10.", "zero_point_term_to_add_eV": {"r²SCAN+rVV10": -0.05}}, {"quantity": "reverse barrier", "definition": "The energy of the saddle less that of the path's end.", "eV": {"r²SCAN+rVV10": 2.53, "CCSD(T) on a cluster": 2.9, "HSE06-D3(BJ)": 2.47, "rev-vdW-DF2": 2.41, "RPBE": 2.67, "ωB97M-V": 2.78}, "agreement": "The slab's 4 methods with dispersion span 0.37 eV, or 15% of r²SCAN+rVV10's value.", "zero_point_term_to_add_eV": {"r²SCAN+rVV10": -0.09}}, {"quantity": "adsorption energy", "definition": "The energy of the path's start less that of the reactants apart. It's negative where the gas binds, before it reacts. Only places near the reacting sites were searched.", "eV": {"r²SCAN+rVV10": -0.25, "CCSD(T) on a cluster": -0.21, "HSE06-D3(BJ)": -0.23, "rev-vdW-DF2": -0.23, "RPBE": -0.06, "ωB97M-V": -0.22}, "agreement": "The slab's 4 methods with dispersion agree on the sign, and span 0.03 eV, or 12% of r²SCAN+rVV10's value. RPBE, without dispersion, has the same sign as r²SCAN+rVV10.", "zero_point_term_to_add_eV": {"r²SCAN+rVV10": 0.05}}, {"quantity": "reaction energy", "definition": "The energy of the products apart less that of the reactants apart. It's negative where the step releases energy. The surface after was relaxed from this path's end, and may not be in its lowest form.", "eV": {"r²SCAN+rVV10": -1.12, "CCSD(T) on a cluster": -1.06, "HSE06-D3(BJ)": -0.78, "rev-vdW-DF2": -0.99, "RPBE": -1.25, "ωB97M-V": -1.09}, "agreement": "The slab's 4 methods with dispersion agree on the sign, and span 0.34 eV, or 30% of r²SCAN+rVV10's value. RPBE, without dispersion, has the same sign as r²SCAN+rVV10.", "zero_point_term_to_add_eV": {"r²SCAN+rVV10": 0.02}}, {"quantity": "reaction energy before anything leaves", "definition": "The energy of the path's end less that of the reactants apart.", "eV": {"r²SCAN+rVV10": -1.29, "CCSD(T) on a cluster": -1.27, "HSE06-D3(BJ)": -1.03, "rev-vdW-DF2": -1.16, "RPBE": -1.11, "ωB97M-V": -1.3}, "agreement": "The slab's 4 methods with dispersion agree on the sign, and span 0.27 eV, or 21% of r²SCAN+rVV10's value. RPBE, without dispersion, has the same sign as r²SCAN+rVV10.", "zero_point_term_to_add_eV": {"r²SCAN+rVV10": 0.04}}, {"quantity": "desorption energy of what leaves", "definition": "The energy of the products apart less that of the path's end. It includes the surface's relaxation afterwards, and no barrier to it was searched for.", "eV": {"r²SCAN+rVV10": 0.17, "CCSD(T) on a cluster": 0.21, "HSE06-D3(BJ)": 0.26, "rev-vdW-DF2": 0.17, "RPBE": -0.14, "ωB97M-V": 0.22}, "agreement": "The slab's 4 methods with dispersion agree on the sign, and span 0.09 eV, or 53% of r²SCAN+rVV10's value. RPBE, without dispersion, has the opposite sign to r²SCAN+rVV10.", "zero_point_term_to_add_eV": {"r²SCAN+rVV10": -0.02}}], "rate_constants": {"about": "log₁₀ of rates in s⁻¹ over one saddle at one site, by harmonic transition-state theory. Each takes its method's energies, and r²SCAN+rVV10's quantum vibrations of the atoms that the zero-point terms cover, with those under 50 cm⁻¹ raised to that. The spread is that of the methods with dispersion. It isn't the whole error, since tunnelling, other paths, anharmonic motion and the other atoms' entropy are left out. None is given where a barrier is too low for the theory, or from a molecule that the method binds by under 3kT. They haven't been checked against measurements, and aren't rates of growth or etching.", "tables": [{"of": "From the gas over the saddle. It's for a free site and an ideal gas at 1 Torr, and holds while adsorbed molecules mostly desorb again. None is given where they would mostly fill the site.", "rates": [{"celsius": 25, "log10_per_second": {"r²SCAN+rVV10": -17.1, "CCSD(T) on a cluster": -23.8, "HSE06-D3(BJ)": -20.5, "rev-vdW-DF2": -17.4, "RPBE": -22.6, "ωB97M-V": -21.2}, "spread_in_decades": 6.7}, {"celsius": 250, "log10_per_second": {"r²SCAN+rVV10": -8.7, "CCSD(T) on a cluster": -12.5, "HSE06-D3(BJ)": -10.6, "rev-vdW-DF2": -8.8, "RPBE": -11.8, "ωB97M-V": -11.0}, "spread_in_decades": 3.8}, {"celsius": 600, "log10_per_second": {"r²SCAN+rVV10": -4.1, "CCSD(T) on a cluster": -6.4, "HSE06-D3(BJ)": -5.2, "rev-vdW-DF2": -4.2, "RPBE": -5.9, "ωB97M-V": -5.5}, "spread_in_decades": 2.3}]}, {"of": "From the path's start over the saddle. The molecule can desorb instead, so this doesn't rank gases by how readily they react.", "rates": [{"celsius": 25, "log10_per_second": {"r²SCAN+rVV10": -11.7, "CCSD(T) on a cluster": -17.6, "HSE06-D3(BJ)": -14.6, "rev-vdW-DF2": -11.6, "RPBE": null, "ωB97M-V": -15.3}, "spread_in_decades": 6.0}, {"celsius": 250, "log10_per_second": {"r²SCAN+rVV10": -1.8, "CCSD(T) on a cluster": -5.2, "HSE06-D3(BJ)": -3.4, "rev-vdW-DF2": -1.7, "RPBE": null, "ωB97M-V": -3.8}, "spread_in_decades": 3.5}]}, {"of": "Backwards from the path's end over the saddle. The molecule can desorb instead, so this doesn't rank gases by how readily they react.", "rates": [{"celsius": 25, "log10_per_second": {"r²SCAN+rVV10": -29.3, "CCSD(T) on a cluster": -35.6, "HSE06-D3(BJ)": -28.3, "rev-vdW-DF2": -27.3, "RPBE": null, "ωB97M-V": -33.6}, "spread_in_decades": 8.3}, {"celsius": 250, "log10_per_second": {"r²SCAN+rVV10": -11.5, "CCSD(T) on a cluster": -15.1, "HSE06-D3(BJ)": -10.9, "rev-vdW-DF2": -10.4, "RPBE": null, "ωB97M-V": -13.9}, "spread_in_decades": 4.7}, {"celsius": 600, "log10_per_second": {"r²SCAN+rVV10": null, "CCSD(T) on a cluster": null, "HSE06-D3(BJ)": -1.7, "rev-vdW-DF2": null, "RPBE": null, "ωB97M-V": null}}]}]}, "notes": ["A separate search over sites and conformers found no product of this equation alone that lies more than 0.05 eV below this path's."], "states": {"about": "All of these are r²SCAN+rVV10's, unless a key names another method. An atom's number is its place in the cell, and a bonded neighbour is any atom within about 1.3 times the sum of the covalent radii, which at a saddle can be a mere contact. Energies count from the surface before the step, with any arriving gas far away. An imaginary wavenumber is from DFT's curvature along a direction that the optimiser's model gave, so its size is a lower limit. Stiff vibrations are the harmonic ones above 1300 cm⁻¹, of the atoms around the reacting bonds alone. Bader's charges are left out where their basins were doubtful, and on a slab with covalent bonds between like atoms, where their signs can mislead. Löwdin's are on another scale, and are too positive by the electrons that their orbitals miss, as their mean shows. A slab's gap and edges are those of the whole thin slab at its k-points, surface states and underside included, so they aren't the material's own. Those points omit Γ, so they can overstate even the slab's gap, and serve only to compare states. Where a molecule has no bound empty level, its LUMO is a state of its box. The dipole is the whole cell's, and is positive where its positive end is on top.", "in_order": [{"state": "the surface before the step", "is": "a minimum", "lengths_Å": {"Si72–Si46": 2.34}, "stiff_vibrations_per_cm": [2209, 2220], "bonded_neighbours_Å": {"Si46": "Si72 2.34, Si45 2.35, Si43 2.35, Si37 2.35", "Si72": "H73 1.48, H74 1.48, Cl75 2.07, Si46 2.34"}, "loewdin_charges_e": {"Si46": 0.0, "Si72": 0.63, "mean of all atoms": 0.04}, "gap_eV": {"r²SCAN+rVV10": 1.42, "HSE06-D3(BJ)": 1.85}, "band_edges_from_the_vacuum_eV": {"r²SCAN+rVV10": {"highest_filled": -5.22, "lowest_empty": -3.8}, "HSE06-D3(BJ)": {"highest_filled": -5.47, "lowest_empty": -3.62}}, "dipole_e_Å": -0.11}, {"state": "the arriving gas", "is": "a molecule of HF", "lengths_Å": {"F76–H77": 0.92}, "stiff_vibrations_per_cm": [4095], "bonded_neighbours_Å": {"F76": "H77 0.92", "H77": "F76 0.92"}, "loewdin_charges_e": {"F76": -0.46, "H77": 0.53, "mean of all atoms": 0.04}, "homo_lumo_gap_eV": {"r²SCAN+rVV10": 9.73, "HSE06-D3(BJ)": 10.74}}, {"state": "the path's start", "is": "a minimum", "energy_eV": -0.25, "lengths_Å": {"Si72–F76": 3.86, "Si46–H77": 4.42, "F76–H77": 0.93, "Si72–Si46": 2.33}, "stiff_vibrations_per_cm": [2217, 2232, 3819], "bonded_neighbours_Å": {"Si46": "Si72 2.33, Si45 2.35, Si43 2.35, Si37 2.35", "Si72": "H73 1.48, H74 1.48, Cl75 2.09, Si46 2.33", "F76": "H77 0.93", "H77": "F76 0.93"}, "loewdin_charges_e": {"Si46": 0.0, "Si72": 0.61, "F76": -0.47, "H77": 0.47, "mean of all atoms": 0.04}, "gap_eV": {"r²SCAN+rVV10": 1.42, "HSE06-D3(BJ)": 1.85}, "dipole_e_Å": -0.16}, {"state": "the saddle", "is": "a saddle", "energy_eV": 1.24, "lengths_Å": {"Si72–F76": 1.94, "Si46–H77": 1.81, "F76–H77": 1.19, "Si72–Si46": 2.57}, "angles_deg": {"H77–F76–Si72": 67, "Si46–Si72–F76": 81, "F76–H77–Si46": 167, "Si72–Si46–H77": 45}, "imaginary_wavenumber_per_cm": 1012, "stiff_vibrations_per_cm": [1403, 2096, 2253], "bonded_neighbours_Å": {"Si46": "H77 1.81, Si45 2.35, Si37 2.35, Si43 2.36, Si72 2.57", "Si72": "H74 1.47, H73 1.50, H77 1.83, F76 1.94, Cl75 2.05, Si46 2.57", "F76": "H77 1.19, Si72 1.94", "H77": "F76 1.19, Si46 1.81, Si72 1.83"}, "loewdin_charges_e": {"Si46": -0.02, "Si72": 0.92, "F76": -0.45, "H77": 0.27, "mean of all atoms": 0.04}, "gap_eV": {"r²SCAN+rVV10": 1.43, "HSE06-D3(BJ)": 1.85}, "dipole_e_Å": -0.25}, {"state": "the path's end", "is": "a minimum", "energy_eV": -1.29, "lengths_Å": {"Si72–F76": 1.59, "Si46–H77": 1.5, "F76–H77": 2.81, "Si72–Si46": 4.15}, "stiff_vibrations_per_cm": [2138, 2272, 2287], "bonded_neighbours_Å": {"Si46": "H77 1.50, Si37 2.34, Si43 2.35, Si45 2.35", "Si72": "H73 1.47, H74 1.47, F76 1.59, Cl75 2.04", "F76": "Si72 1.59", "H77": "Si46 1.50"}, "loewdin_charges_e": {"Si46": 0.16, "Si72": 1.22, "F76": -0.48, "H77": -0.07, "mean of all atoms": 0.04}, "gap_eV": {"r²SCAN+rVV10": 1.42, "HSE06-D3(BJ)": 1.85}, "dipole_e_Å": -0.06}, {"state": "the surface after the step", "is": "a minimum", "lengths_Å": {"Si46–H77": 1.5}, "stiff_vibrations_per_cm": [2145], "bonded_neighbours_Å": {"Si46": "H77 1.50, Si37 2.35, Si45 2.35, Si43 2.35", "H77": "Si46 1.50"}, "loewdin_charges_e": {"Si46": 0.15, "H77": -0.05, "mean of all atoms": 0.04}, "gap_eV": {"r²SCAN+rVV10": 1.42, "HSE06-D3(BJ)": 1.85}, "band_edges_from_the_vacuum_eV": {"r²SCAN+rVV10": {"highest_filled": -5.04, "lowest_empty": -3.62}, "HSE06-D3(BJ)": {"highest_filled": -5.27, "lowest_empty": -3.43}}, "dipole_e_Å": 0.0}, {"state": "the leaving gas", "is": "a molecule of SiH₂ClF", "lengths_Å": {"Si72–F76": 1.59}, "stiff_vibrations_per_cm": [2272, 2284], "bonded_neighbours_Å": {"Si72": "H73 1.47, H74 1.47, F76 1.59, Cl75 2.03", "F76": "Si72 1.59"}, "loewdin_charges_e": {"Si72": 1.26, "F76": -0.48, "mean of all atoms": 0.06}, "homo_lumo_gap_eV": {"r²SCAN+rVV10": 7.67, "HSE06-D3(BJ)": 8.26}}]}, "structures": {"about": "Positions in Å of the reacting groups and the atoms that hold them, with the vacuum along +z. The minima and saddles are r²SCAN+rVV10's. The slab is periodic in its plane, so two bonded atoms may be printed a cell apart.", "the path's start": "Si37 5.77 5.55 13.76; Si43 1.91 5.56 13.79; Si45 3.84 2.21 13.78; Si46 3.84 4.44 14.52; Si72 4.02 4.56 16.84; H73 5.22 3.85 17.35; H74 4.03 5.96 17.32; Cl75 2.39 3.64 17.78; F76 0.70 6.28 17.80; H77 1.13 5.45 17.86", "the saddle": "Si37 5.78 5.56 13.79; Si43 1.91 5.55 13.74; Si45 3.84 2.20 13.79; Si46 3.84 4.44 14.51; Si72 4.50 4.14 16.98; H73 5.61 3.41 16.27; H74 5.19 5.24 17.68; Cl75 3.80 2.59 18.12; F76 2.84 5.10 17.23; H77 3.10 4.90 16.09", "the path's end": "Si37 5.77 5.55 13.76; Si43 1.92 5.55 13.77; Si45 3.84 2.22 13.79; Si46 3.85 4.45 14.52; Si72 3.19 2.88 18.31; H73 4.01 2.14 17.35; H74 3.86 4.07 18.87; Cl75 2.68 1.63 19.84; F76 1.85 3.35 17.60; H77 3.88 4.50 16.02"}, "run_times": ["relaxations with the learned potential PET-MAD and D3(BJ) (75 atoms): 46 s on 8 vCPUs (Intel Xeon).", "r²SCAN+rVV10 relaxation, with the learned potential PET-MAD choosing the steps, 12 runs (72 to 77 atoms): 27 to 123 s each on 16 vCPUs (AMD EPYC, Intel Xeon).", "r²SCAN+rVV10 single point, with a search for lower electronic states, 15 runs (72 to 77 atoms): 47 to 195 s each on 16 vCPUs (AMD EPYC, Intel Xeon, Intel Xeon Platinum 8259CL).", "search for the step's paths with the learned potential PET-MAD and D3(BJ) (77 atoms): 1,040 s on 16 vCPUs (AMD EPYC).", "starts for a second search with the learned potential PET-MAD and D3(BJ) (77 atoms): 152 s on 8 vCPUs (Intel Xeon).", "searches for saddles and their ends with a learned potential, and not DFT (77 atoms): 39 s on one shared H100.", "single points on a second search's paths with the learned potential PET-MAD and D3(BJ) (77 atoms): 49 s on 4 vCPUs (Intel Xeon).", "r²SCAN+rVV10 relaxation of a molecule in the DFT code, with the learned potential PET-MAD choosing the steps, 3 runs (2 to 5 atoms): 11 to 30 s each on 8 vCPUs (AMD EPYC).", "r²SCAN+rVV10 single point of a molecule in the DFT code, with a search for lower electronic states, 3 runs (2 to 5 atoms): 17 to 36 s each on 8 vCPUs (AMD EPYC).", "r²SCAN+rVV10 search for saddles and their ends in the DFT code, with the learned potential PET-MAD choosing the steps (77 atoms): 792 s on 16 vCPUs (Intel Xeon).", "search for the lowest product with the learned potential PET-MAD and D3(BJ) (77 atoms): 56 s on 16 vCPUs (AMD EPYC).", "first guesses at the step's saddles with the learned potential PET-MAD and D3(BJ) (77 atoms): 257 s on 16 vCPUs (AMD EPYC).", "relaxations with a learned potential, and not DFT (72 atoms): 15 s on one shared H100.", "checks of the proposed structures with the learned potential PET-MAD and D3(BJ) (77 atoms): 16 s on 8 vCPUs (Intel Xeon).", "rev-vdW-DF2 single point of a molecule in the DFT code, with a search for lower electronic states, 2 runs (2 to 5 atoms): 9 to 23 s each on 8 vCPUs (AMD EPYC).", "RPBE single point of a molecule in the DFT code, with a search for lower electronic states, 2 runs (2 to 5 atoms): 6 to 15 s each on 8 vCPUs (AMD EPYC, Intel Xeon).", "HSE06-D3(BJ) single point of a molecule in the DFT code, with a search for lower electronic states, 2 runs (2 to 5 atoms): 12 to 17 s each on 8 vCPUs (AMD EPYC).", "ωB97M-V single point of a molecule in the DFT code, with a search for lower electronic states, 2 runs (2 to 5 atoms): 30 to 91 s each on 8 vCPUs (AMD EPYC, Intel Xeon).", "rev-vdW-DF2 single point, with a search for lower electronic states (75 atoms): 36 s on 16 vCPUs (AMD EPYC).", "RPBE single point, with a search for lower electronic states (75 atoms): 30 s on 16 vCPUs (AMD EPYC).", "HSE06-D3(BJ) single point, with a search for lower electronic states (75 atoms): 15 s on one H200.", "ωB97M-V single point, with a search for lower electronic states (75 atoms): 35 s on one H200.", "rev-vdW-DF2 single points on 4 structures in the DFT code, with a search for lower electronic states (77 atoms): 243 s on 16 vCPUs (Intel Xeon).", "RPBE single points on 4 structures in the DFT code, with a search for lower electronic states (77 atoms): 116 s on 16 vCPUs (AMD EPYC).", "HSE06-D3(BJ) single points on 4 structures in the DFT code, with a search for lower electronic states (77 atoms): 52 s on one H200.", "ωB97M-V single points on 4 structures in the DFT code, with a search for lower electronic states (77 atoms): 161 s on one H200.", "r²SCAN+rVV10 force constants by finite differences in the DFT code, 5 runs (72 to 77 atoms): 185 to 649 s each on 16 vCPUs (AMD EPYC, Intel Xeon).", "r²SCAN+rVV10 force constants by finite differences in the DFT code, 2 runs (2 to 5 atoms): 25 to 144 s each on 8 vCPUs (AMD EPYC, Intel Xeon).", "single points of a molecule or a capped cluster in HSE06-D3(BJ), ωB97M-V, r²SCAN+rVV10, in a triple-zeta basis, in the DFT code, 7 runs (2 to 19 atoms): 3 to 22 s each on 8 vCPUs (AMD EPYC, Intel Xeon).", "CCSD(T) of a molecule or a capped cluster in a triple-zeta basis, with MP2 in a quadruple-zeta one, in the DFT code, 4 runs (17 to 19 atoms): 31 to 94 s each on 16 vCPUs (AMD EPYC, Intel Xeon).", "CCSD(T) of a molecule or a capped cluster in a triple-zeta basis, with MP2 in a quadruple-zeta one, in the DFT code, 3 runs (2 to 14 atoms): 4 to 77 s each on 8 vCPUs (AMD EPYC, Intel Xeon)."]}